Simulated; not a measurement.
{"formula": "SrPdZnSi2", "space_group": "I-4m2", "property": "plasma frequency and Fermi velocity", "method": {"name": "r²SCAN", "program": "The DFT code and BoltzTraP2 26.3.1", "known_error": "In our tests on 28 metals, its plasma frequencies missed the measured ones by 13% in the median and were mostly too high, most of all in the magnets Fe and FeSn, at 1.7 and 2.6 times the measured."}, "notes": ["BoltzTraP2 interpolated the bands from 210 irreducible k-points. The sums over the Fermi surface are at 300 K, without spin–orbit coupling. The plasma frequency is Drude's, unscreened. All electrons are taken to have one mean free path λ, which isn't calculated. Correlations that make electrons heavier are left out."], "values": {"plasma_frequency_eV": 5.18, "rms_fermi_velocity_1e5_m_per_s": 7.9, "resistivity_times_mean_free_path_1e-16_ohm_m2": 15.1, "lowest_plasma_frequency_eV": 5.06, "highest_plasma_frequency_eV": 5.42, "resistivity_times_mean_free_path_along_best_axis_1e-16_ohm_m2": 13.4, "resistivity_times_mean_free_path_along_worst_axis_1e-16_ohm_m2": 16.1}, "structure": {"cell": {"a": 4.242, "c": 10.266}, "sites": [["Sr", "2a", 0, 0, 0], ["Pd", "2c", 0, 0.5, 0.25], ["Zn", "2d", 0, 0.5, 0.75], ["Si", "4e", 0, 0, 0.3819]], "relaxed_in": "r²SCAN", "starting_structure": "a calculated one from the Open Quantum Materials Database"}, "ground_state": {"method": "r²SCAN", "program": "dft", "energy_above_hull_meV_per_atom": 0, "magnetic_order": "none"}, "notes_on_the_results": {"notes": ["The plasma frequency is 5.06 eV in the ab plane and 5.42 along c, with a root mean square of 5.18. On their own k-mesh, these sums have 0.30 states per eV and atom at the Fermi level.", "The resistivity times λ is 16.1 × 10⁻¹⁶ Ω m² in the ab plane and 13.4 along c, with a harmonic mean of 15.1."]}, "run_times": {"this_property": ["r²SCAN single point with band energies, 3 runs (5 atoms, 512 k-points): from 12 s (bands at 89 k-points) to 24 s (bands at 320 k-points) on 4 vCPUs (AMD EPYC), summing to 55 s.", "BoltzTraP2, band interpolation and Boltzmann transport, 2 runs (5 atoms, 3 bands): 8 s (210 irreducible k-points) and 9 s (89 irreducible k-points) on 4 vCPUs (AMD EPYC).", "Together these used 4.8 vCPU-minutes."]}}